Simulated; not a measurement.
{"material": "amorphous Si₀.₉Al₀.₁O₀.₄₃N₁.₀₁ on 4H-SiC", "family": "amorphous insulators on GaN and silicon carbide", "design": {"channel": "4H-SiC", "host": "Si", "guest": "Al", "share": 0.1, "nitrogen": 0.7}, "what": "one periodic stack of amorphous Si₀.₉Al₀.₁O₀.₄₃N₁.₀₁ and 4H-SiC(0001), with two interfaces", "formula": "Al5C120H24N57O24Si165", "method": "Quenched from the melt with the learned potential PET-MAD, and partly relaxed in r²SCAN with the channel's inner planes held. The barriers use this stack's line-up, HSE06 edges for the channel, and dielectric-dependent PBE0 edges for the vibrating glass. The channel is two mirrored halves, whose backs are capped with hydrogen and face each other across a gap.", "check_against_measurements": {"summary": "Barriers for holes were compared with 18 photoemission values from three groups, mostly of simple oxides on GaN. A change of insulator within one group's values was 0.63 eV off, against 1.03 eV for predicting no change, but among the metal oxides alone it was hardly better than predicting no change. Barriers for electrons failed the same check (1.6 eV off, no better than no change), and oxynitrides, the interface's own dipole and the other properties are unchecked.", "properties": {"barrier for holes": {"bar": "missed, with an error in a change of 0.63 eV, where 0.5 was allowed and predicting no change gives 1.03", "least_change_taken_as_resolved": "0.65 eV"}}, "failed": {"barrier for electrons": "an error in a change of 1.63 eV, against a bar of 0.50 and 1.60 for predicting no change"}}, "known_limit": "Against 12 measured cases on GaN and SiC, ten of this method's conduction edges were within about 0.8 eV, as often high as low. MgO's was about 3 eV too low, and that of an oxide of Al and Ti 1.5 eV too high. So a change in the barrier for electrons between insulators was no better than predicting none.", "caveats": ["By our own rule, a cell is partly crystallised if its cations' strongest Bragg peak is over half a perfect crystal's. Glassy ones have 0.15 to 0.4 of it, and some lie between.", "The hybrid's gaps of these glasses can miss those of real films by about 2 eV either way. Silica's is 9.9 eV against a measured 8.9 (Afanas'ev and Stesmans, 2000), and MgO's barriers on GaN are 2.3 eV for holes and 0.1 for electrons, against a measured 1.2 and 2.8 (Supardan and colleagues, 2019)."], "quench_ps": 13.8, "partly_crystallised": false, "strongest_bragg_peak_of_the_cations": 0.243, "barriers_ev": {"electrons": 1.605, "holes": 0.789}, "r2scan_gap_at_one_k_point_ev": 2.206, "largest_force_left_ev_angstrom": 0.074, "structure_from_learned_potential": {"lattice_angstrom": [[9.228, 5.328, 0.0], [-9.228, 5.328, 0.0], [0.0, 0.0, 45.444]], "sites_fractional": [["Si", 0.0083, 0.504, 0.6045], ["Si", 0.1745, 0.8469, 0.6061], ["Si", 0.9984, 0.9994, 0.6039], ["Si", 0.1762, 0.338, 0.6025], ["Si", 0.3371, 0.6717, 0.603], ["Si", 0.3388, 0.1751, 0.6029], ["Si", 0.5059, 0.5059, 0.6008], ["Si", 0.6693, 0.8365, 0.6016], ["Si", 0.5028, 0.0095, 0.6035], ["Si", 0.6716, 0.3356, 0.6027], ["Si", 0.8387, 0.6682, 0.6019], ["Si", 0.8324, 0.1635, 0.6027], ["C", 0.1705, 0.6741, 0.5908], ["C", 0.3374, 0.0068, 0.5897], ["C", 0.1677, 0.167, 0.5896], ["C", 0.3381, 0.506, 0.588], ["C", 0.5035, 0.8404, 0.5894], ["C", 0.5055, 0.338, 0.5886], ["C", 0.6728, 0.6713, 0.5884], ["C", 0.8358, 0.0014, 0.5882], ["C", 0.6694, 0.1702, 0.5886], ["C", 0.8392, 0.502, 0.5894], ["C", 0.0046, 0.8358, 0.5899], ["C", 0.0044, 0.3347, 0.591], ["Si", 0.1669, 0.6684, 0.5485], ["Si", 0.3337, 0.0008, 0.5479], ["Si", 0.1664, 0.1663, 0.5479], ["Si", 0.3339, 0.501, 0.5472], ["Si", 0.5006, 0.835, 0.5477], ["Si", 0.5008, 0.3336, 0.5473], ["Si", 0.6678, 0.6675, 0.547], ["Si", 0.8338, 0.0002, 0.5472], ["Si", 0.6667, 0.1669, 0.5474], ["Si", 0.8345, 0.5002, 0.5477], ["Si", 0.0012, 0.8338, 0.548], ["Si", 0.0008, 0.3337, 0.5482], ["C", 0.1667, 0.5, 0.5339], ["C", 0.3333, 0.8333, 0.5339], ["C", 0.1667, 1.0, 0.5339], ["C", 0.3333, 0.3333, 0.5339], ["C", 0.5, 0.6667, 0.5339], ["C", 0.5, 0.1667, 0.5339], ["C", 0.6667, 0.5, 0.5339], ["C", 0.8333, 0.8333, 0.5339], ["C", 0.6667, 1.0, 0.5339], ["C", 0.8333, 0.3333, 0.5339], ["C", 0.0, 0.6667, 0.5339], ["C", 0.0, 0.1667, 0.5339], ["Si", 0.1667, 0.5, 0.4922], ["Si", 0.3333, 0.8333, 0.4922], ["Si", 0.1667, 1.0, 0.4922], ["Si", 0.3333, 0.3333, 0.4922], ["Si", 0.5, 0.6667, 0.4922], ["Si", 0.5, 0.1667, 0.4922], ["Si", 0.6667, 0.5, 0.4922], ["Si", 0.8333, 0.8333, 0.4922], ["Si", 0.6667, 1.0, 0.4922], ["Si", 0.8333, 0.3333, 0.4922], ["Si", 0.0, 0.6667, 0.4922], ["Si", 0.0, 0.1667, 0.4922], ["C", 0.1667, 0.6667, 0.4783], ["C", 0.3333, 0.0, 0.4783], ["C", 0.1667, 0.1667, 0.4783], ["C", 0.3333, 0.5, 0.4783], ["C", 0.5, 0.8333, 0.4783], ["C", 0.5, 0.3333, 0.4783], ["C", 0.6667, 0.6667, 0.4783], ["C", 0.8333, 0.0, 0.4783], ["C", 0.6667, 0.1667, 0.4783], ["C", 0.8333, 0.5, 0.4783], ["C", 0.0, 0.8333, 0.4783], ["C", 0.0, 0.3333, 0.4783], ["Si", 0.1667, 0.6667, 0.4368], ["Si", 0.3333, 0.0, 0.4368], ["Si", 0.1667, 0.1667, 0.4368], ["Si", 0.3333, 0.5, 0.4368], ["Si", 0.5, 0.8333, 0.4368], ["Si", 0.5, 0.3333, 0.4368], ["Si", 0.6667, 0.6667, 0.4368], ["Si", 0.8333, 0.0, 0.4368], ["Si", 0.6667, 0.1667, 0.4368], ["Si", 0.8333, 0.5, 0.4368], ["Si", 0.0, 0.8333, 0.4368], ["Si", 0.0, 0.3333, 0.4368], ["C", 1.0, 0.5, 0.4231], ["C", 0.1667, 0.8333, 0.4231], ["C", 0.0, 0.0, 0.4231], ["C", 0.1667, 0.3333, 0.4231], ["C", 0.3333, 0.6667, 0.4231], ["C", 0.3333, 0.1667, 0.4231], ["C", 0.5, 0.5, 0.4231], ["C", 0.6667, 0.8333, 0.4231], ["C", 0.5, 1.0, 0.4231], ["C", 0.6667, 0.3333, 0.4231], ["C", 0.8333, 0.6667, 0.4231], ["C", 0.8333, 0.1667, 0.4231], ["Si", 1.0, 0.5, 0.3814], ["Si", 0.1667, 0.8333, 0.3814], ["Si", 0.0, 0.0, 0.3814], ["Si", 0.1667, 0.3333, 0.3814], ["Si", 0.3333, 0.6667, 0.3814], ["Si", 0.3333, 0.1667, 0.3814], ["Si", 0.5, 0.5, 0.3814], ["Si", 0.6667, 0.8333, 0.3814], ["Si", 0.5, 1.0, 0.3814], ["Si", 0.6667, 0.3333, 0.3814], ["Si", 0.8333, 0.6667, 0.3814], ["Si", 0.8333, 0.1667, 0.3814], ["C", 0.1667, 0.6667, 0.3675], ["C", 0.3333, 0.0, 0.3675], ["C", 0.1667, 0.1667, 0.3675], ["C", 0.3333, 0.5, 0.3675], ["C", 0.5, 0.8333, 0.3675], ["C", 0.5, 0.3333, 0.3675], ["C", 0.6667, 0.6667, 0.3675], ["C", 0.8333, 0.0, 0.3675], ["C", 0.6667, 0.1667, 0.3675], ["C", 0.8333, 0.5, 0.3675], ["C", 0.0, 0.8333, 0.3675], ["C", 0.0, 0.3333, 0.3675], ["H", 0.1667, 0.6667, 0.344], ["H", 0.3333, 0.0, 0.344], ["H", 0.1667, 0.1667, 0.344], ["H", 0.3333, 0.5, 0.344], ["H", 0.5, 0.8333, 0.344], ["H", 0.5, 0.3333, 0.344], ["H", 0.6667, 0.6667, 0.344], ["H", 0.8333, 0.0, 0.344], ["H", 0.6667, 0.1667, 0.344], ["H", 0.8333, 0.5, 0.344], ["H", 0.0, 0.8333, 0.344], ["H", 0.0, 0.3333, 0.344], ["Si", 0.9979, 0.5072, 0.0004], ["Si", 0.1607, 0.8374, 0.0001], ["Si", 0.9936, 0.0017, 0.9994], ["Si", 0.1626, 0.3366, 0.0048], ["Si", 0.3261, 0.6661, 0.002], ["Si", 0.3262, 0.1669, 0.9991], ["Si", 0.4873, 0.4956, 0.9967], ["Si", 0.6574, 0.828, 0.9993], ["Si", 0.499, 0.999, 0.9994], ["Si", 0.6658, 0.3248, 0.9945], ["Si", 0.8267, 0.6643, 0.0012], ["Si", 0.8411, 0.1784, 0.9998], ["C", 0.1632, 0.6718, 0.014], ["C", 0.3312, 0.002, 0.0127], ["C", 0.1611, 0.1657, 0.0153], ["C", 0.3326, 0.5027, 0.0155], ["C", 0.4963, 0.8321, 0.0141], ["C", 0.4989, 0.3333, 0.0097], ["C", 0.6576, 0.6625, 0.0122], ["C", 0.8264, 0.0001, 0.0116], ["C", 0.6666, 0.1663, 0.0129], ["C", 0.8255, 0.4957, 0.0133], ["C", 0.9934, 0.8348, 0.0145], ["C", 0.9993, 0.3419, 0.016], ["Si", 0.1657, 0.6675, 0.0556], ["Si", 0.3329, 0.0006, 0.0549], ["Si", 0.1658, 0.1655, 0.056], ["Si", 0.3344, 0.5008, 0.0562], ["Si", 0.5001, 0.8335, 0.0556], ["Si", 0.5008, 0.3339, 0.0538], ["Si", 0.6642, 0.6652, 0.0549], ["Si", 0.8317, 0.9997, 0.0548], ["Si", 0.667, 0.1674, 0.0547], ["Si", 0.8311, 0.4979, 0.0549], ["Si", 0.9992, 0.834, 0.0556], ["Si", 0.9993, 0.3351, 0.0565], ["C", 0.1667, 0.5, 0.0691], ["C", 0.3333, 0.8333, 0.0691], ["C", 0.1667, 1.0, 0.0691], ["C", 0.3333, 0.3333, 0.0691], ["C", 0.5, 0.6667, 0.0691], ["C", 0.5, 0.1667, 0.0691], ["C", 0.6667, 0.5, 0.0691], ["C", 0.8333, 0.8333, 0.0691], ["C", 0.6667, 1.0, 0.0691], ["C", 0.8333, 0.3333, 0.0691], ["C", 0.0, 0.6667, 0.0691], ["C", 0.0, 0.1667, 0.0691], ["Si", 0.1667, 0.5, 0.1108], ["Si", 0.3333, 0.8333, 0.1108], ["Si", 0.1667, 1.0, 0.1108], ["Si", 0.3333, 0.3333, 0.1108], ["Si", 0.5, 0.6667, 0.1108], ["Si", 0.5, 0.1667, 0.1108], ["Si", 0.6667, 0.5, 0.1108], ["Si", 0.8333, 0.8333, 0.1108], ["Si", 0.6667, 1.0, 0.1108], ["Si", 0.8333, 0.3333, 0.1108], ["Si", 0.0, 0.6667, 0.1108], ["Si", 0.0, 0.1667, 0.1108], ["C", 0.1667, 0.6667, 0.1247], ["C", 0.3333, 0.0, 0.1247], ["C", 0.1667, 0.1667, 0.1247], ["C", 0.3333, 0.5, 0.1247], ["C", 0.5, 0.8333, 0.1247], ["C", 0.5, 0.3333, 0.1247], ["C", 0.6667, 0.6667, 0.1247], ["C", 0.8333, 0.0, 0.1247], ["C", 0.6667, 0.1667, 0.1247], ["C", 0.8333, 0.5, 0.1247], ["C", 0.0, 0.8333, 0.1247], ["C", 0.0, 0.3333, 0.1247], ["Si", 0.1667, 0.6667, 0.1662], ["Si", 0.3333, 0.0, 0.1662], ["Si", 0.1667, 0.1667, 0.1662], ["Si", 0.3333, 0.5, 0.1662], ["Si", 0.5, 0.8333, 0.1662], ["Si", 0.5, 0.3333, 0.1662], ["Si", 0.6667, 0.6667, 0.1662], ["Si", 0.8333, 0.0, 0.1662], ["Si", 0.6667, 0.1667, 0.1662], ["Si", 0.8333, 0.5, 0.1662], ["Si", 0.0, 0.8333, 0.1662], ["Si", 0.0, 0.3333, 0.1662], ["C", 1.0, 0.5, 0.18], ["C", 0.1667, 0.8333, 0.18], ["C", 0.0, 0.0, 0.18], ["C", 0.1667, 0.3333, 0.18], ["C", 0.3333, 0.6667, 0.18], ["C", 0.3333, 0.1667, 0.18], ["C", 0.5, 0.5, 0.18], ["C", 0.6667, 0.8333, 0.18], ["C", 0.5, 1.0, 0.18], ["C", 0.6667, 0.3333, 0.18], ["C", 0.8333, 0.6667, 0.18], ["C", 0.8333, 0.1667, 0.18], ["Si", 1.0, 0.5, 0.2216], ["Si", 0.1667, 0.8333, 0.2216], ["Si", 0.0, 0.0, 0.2216], ["Si", 0.1667, 0.3333, 0.2216], ["Si", 0.3333, 0.6667, 0.2216], ["Si", 0.3333, 0.1667, 0.2216], ["Si", 0.5, 0.5, 0.2216], ["Si", 0.6667, 0.8333, 0.2216], ["Si", 0.5, 1.0, 0.2216], ["Si", 0.6667, 0.3333, 0.2216], ["Si", 0.8333, 0.6667, 0.2216], ["Si", 0.8333, 0.1667, 0.2216], ["C", 0.1667, 0.6667, 0.2355], ["C", 0.3333, 0.0, 0.2355], ["C", 0.1667, 0.1667, 0.2355], ["C", 0.3333, 0.5, 0.2355], ["C", 0.5, 0.8333, 0.2355], ["C", 0.5, 0.3333, 0.2355], ["C", 0.6667, 0.6667, 0.2355], ["C", 0.8333, 0.0, 0.2355], ["C", 0.6667, 0.1667, 0.2355], ["C", 0.8333, 0.5, 0.2355], ["C", 0.0, 0.8333, 0.2355], ["C", 0.0, 0.3333, 0.2355], ["H", 0.1667, 0.6667, 0.259], ["H", 0.3333, 0.0, 0.259], ["H", 0.1667, 0.1667, 0.259], ["H", 0.3333, 0.5, 0.259], ["H", 0.5, 0.8333, 0.259], ["H", 0.5, 0.3333, 0.259], ["H", 0.6667, 0.6667, 0.259], ["H", 0.8333, 0.0, 0.259], ["H", 0.6667, 0.1667, 0.259], ["H", 0.8333, 0.5, 0.259], ["H", 0.0, 0.8333, 0.259], ["H", 0.0, 0.3333, 0.259], ["O", 0.1137, 0.7113, 0.8013], ["N", 0.8598, 0.9788, 0.8342], ["Al", 0.6127, 0.0951, 0.936], ["Si", 0.7597, 0.0635, 0.8411], ["N", 0.8243, 0.9903, 0.6932], ["O", 0.6886, 0.6786, 0.6872], ["Si", 0.3061, 0.0486, 0.6612], ["N", 0.3816, 0.8942, 0.8017], ["N", 0.7223, 0.7376, 0.7425], ["N", 0.6876, 0.2968, 0.9563], ["N", 0.8976, 0.2276, 0.9636], ["O", 0.4828, 0.0636, 0.7282], ["Al", 0.7389, 0.2782, 0.7821], ["Si", 0.1638, 0.9173, 0.718], ["O", 0.2239, 0.7798, 0.8945], ["N", 0.6802, 0.8277, 0.7891], ["N", 0.5139, 0.5096, 0.6389], ["N", 0.7635, 0.0394, 0.9269], ["Si", 0.8537, 0.4761, 0.7261], ["N", 0.972, 0.8206, 0.8684], ["Si", 0.9803, 0.6768, 0.95], ["Si", 0.026, 0.4561, 0.6776], ["N", 0.4879, 0.7571, 0.9158], ["O", 0.3918, 0.7577, 0.8603], ["Si", 0.4844, 0.3346, 0.7855], ["N", 0.4421, 0.4873, 0.956], ["Si", 0.3977, 0.8284, 0.8931], ["N", 0.6948, 0.3317, 0.6411], ["N", 0.3547, 0.6091, 0.8095], ["N", 0.9963, 0.013, 0.9607], ["Si", 0.606, 0.2194, 0.7164], ["N", 0.711, 0.1806, 0.6926], ["Si", 0.4724, 0.1373, 0.8804], ["Si", 0.4864, 0.0617, 0.8178], ["Si", 0.4405, 0.8995, 0.7188], ["O", 0.5257, 0.2999, 0.7022], ["O", 0.3476, 0.6862, 0.6384], ["N", 0.9661, 0.9777, 0.6412], ["N", 0.1728, 0.2385, 0.7272], ["Si", 0.5933, 0.7754, 0.7541], ["O", 0.1056, 0.3646, 0.831], ["N", 0.2729, 0.0771, 0.6974], ["Si", 0.0491, 0.9272, 0.7827], ["O", 0.3274, 0.6643, 0.9659], ["N", 0.669, 0.5669, 0.8839], ["N", 0.6646, 0.8238, 0.6411], ["O", 0.9115, 0.4075, 0.8527], ["Si", 0.3062, 0.5757, 0.7724], ["Si", 0.9643, 0.6132, 0.784], ["N", 0.3378, 0.3778, 0.6893], ["N", 0.9898, 0.5257, 0.962], ["N", 0.3449, 0.3085, 0.8128], ["O", 0.8344, 0.6652, 0.9653], ["N", 0.181, 0.8901, 0.6436], ["N", 0.8986, 0.442, 0.7961], ["N", 0.9918, 0.6013, 0.7447], ["N", 0.9978, 0.8397, 0.7016], ["N", 0.167, 0.9945, 0.9112], ["Si", 0.3603, 0.3619, 0.6535], ["O", 0.5025, 0.988, 0.9642], ["N", 0.9844, 0.0495, 0.774], ["N", 0.3935, 0.0943, 0.8456], ["N", 0.3508, 0.2001, 0.641], ["Si", 0.8349, 0.9993, 0.7967], ["N", 0.8843, 0.49, 0.6899], ["O", 0.8063, 0.1542, 0.871], ["O", 0.4968, 0.8495, 0.6914], ["Si", 0.8624, 0.159, 0.7039], ["Si", 0.8273, 0.7084, 0.893], ["Si", 0.2744, 0.3134, 0.949], ["Si", 0.2665, 0.1423, 0.8329], ["N", 0.2522, 0.8203, 0.7117], ["N", 0.2596, 0.6927, 0.7584], ["Si", 0.9459, 0.1258, 0.9414], ["Si", 0.8163, 0.3077, 0.8799], ["Si", 0.1755, 0.3582, 0.7015], ["N", 0.2973, 0.1674, 0.9614], ["N", 0.9023, 0.7385, 0.7868], ["N", 0.1332, 0.8396, 0.9623], ["N", 0.1654, 0.5254, 0.704], ["O", 0.8906, 0.3566, 0.912], ["N", 0.6471, 0.2873, 0.8803], ["N", 0.5036, 0.0221, 0.6434], ["N", 0.7264, 0.3308, 0.7428], ["N", 0.123, 0.9884, 0.8166], ["O", 0.7841, 0.8158, 0.9106], ["Si", 0.2529, 0.412, 0.8119], ["N", 0.4059, 0.2557, 0.8939], ["Si", 0.6752, 0.8601, 0.9246], ["Si", 0.2408, 0.8203, 0.7789], ["N", 0.826, 0.6524, 0.6418], ["Si", 0.4318, 0.7928, 0.8255], ["Al", 0.4895, 0.8372, 0.6546], ["O", 0.6231, 0.7834, 0.9613], ["Si", 0.2124, 0.1621, 0.8961], ["N", 0.1796, 0.3903, 0.7759], ["Al", 0.0048, 0.8459, 0.6611], ["Si", 0.8349, 0.4959, 0.6541], ["Si", 0.0082, 0.9669, 0.8466], ["Si", 0.5801, 0.3975, 0.8893], ["N", 0.0074, 0.2875, 0.6831], ["O", 0.9151, 0.2058, 0.7393], ["N", 0.9978, 0.5075, 0.6426], ["N", 0.1437, 0.2369, 0.9205], ["Si", 0.3532, 0.26, 0.7159], ["N", 0.9552, 0.6889, 0.9139], ["O", 0.4495, 0.6116, 0.7535], ["Si", 0.0982, 0.8253, 0.895], ["N", 0.4889, 0.0127, 0.9008], ["Si", 0.0676, 0.2222, 0.756], ["Si", 0.6749, 0.1679, 0.6555], ["Si", 0.9537, 0.3604, 0.8215], ["Al", 0.8198, 0.8212, 0.7094], ["Si", 0.1504, 0.0016, 0.9484], ["N", 0.5825, 0.9787, 0.8329], ["O", 0.6179, 0.5116, 0.7864], ["Si", 0.8258, 0.9904, 0.6557], ["O", 0.1703, 0.3462, 0.9696], ["N", 0.8253, 0.1737, 0.8068], ["Si", 0.7292, 0.6874, 0.778], ["N", 0.1733, 0.9204, 0.7585], ["N", 0.7978, 0.1245, 0.6397], ["N", 0.1513, 0.1309, 0.8609], ["O", 0.2167, 0.3558, 0.6376], ["O", 0.4165, 0.2926, 0.7521], ["Si", 0.8667, 0.3586, 0.9476], ["Si", 0.4501, 0.6527, 0.9474], ["Si", 0.661, 0.6587, 0.6535], ["N", 0.5533, 0.2174, 0.7959], ["O", 0.5463, 0.8893, 0.7442], ["Si", 0.1626, 0.6513, 0.7271]]}, "structure_after_r2scan": {"lattice_angstrom": [[9.228, 5.328, 0.0], [-9.228, 5.328, 0.0], [0.0, 0.0, 45.444]], "sites_fractional": [["Si", 0.0083, 0.5005, 0.6047], ["Si", 0.1735, 0.8427, 0.6058], ["Si", 0.998, 0.9965, 0.6039], ["Si", 0.1762, 0.335, 0.6027], ["Si", 0.3357, 0.6682, 0.603], ["Si", 0.3379, 0.1714, 0.6029], ["Si", 0.5046, 0.5022, 0.601], ["Si", 0.6688, 0.8327, 0.6017], ["Si", 0.5009, 0.0062, 0.6036], ["Si", 0.6711, 0.3325, 0.6031], ["Si", 0.8387, 0.6648, 0.6022], ["Si", 0.8313, 0.1594, 0.6029], ["C", 0.1696, 0.6706, 0.5907], ["C", 0.3366, 0.0038, 0.5895], ["C", 0.1673, 0.1644, 0.5895], ["C", 0.3376, 0.5035, 0.5881], ["C", 0.503, 0.8377, 0.5897], ["C", 0.5049, 0.3351, 0.5886], ["C", 0.6723, 0.668, 0.5886], ["C", 0.8351, 0.9983, 0.5882], ["C", 0.6684, 0.1671, 0.5888], ["C", 0.8389, 0.4991, 0.5895], ["C", 0.0039, 0.833, 0.5899], ["C", 0.0038, 0.3313, 0.5912], ["Si", 0.1666, 0.6676, 0.5485], ["Si", 0.3336, 0.0003, 0.5479], ["Si", 0.1663, 0.1657, 0.548], ["Si", 0.3338, 0.5006, 0.5472], ["Si", 0.5005, 0.8347, 0.5478], ["Si", 0.5008, 0.3332, 0.5474], ["Si", 0.6678, 0.667, 0.5471], ["Si", 0.8338, 0.9997, 0.5473], ["Si", 0.6664, 0.1664, 0.5475], ["Si", 0.8345, 0.4997, 0.5478], ["Si", 0.001, 0.8331, 0.5481], ["Si", 0.0007, 0.3329, 0.5484], ["C", 0.1667, 0.5, 0.5339], ["C", 0.3333, 0.8333, 0.5339], ["C", 0.1667, 1.0, 0.5339], ["C", 0.3333, 0.3333, 0.5339], ["C", 0.5, 0.6667, 0.5339], ["C", 0.5, 0.1667, 0.5339], ["C", 0.6667, 0.5, 0.5339], ["C", 0.8333, 0.8333, 0.5339], ["C", 0.6667, 1.0, 0.5339], ["C", 0.8333, 0.3333, 0.5339], ["C", 0.0, 0.6667, 0.5339], ["C", 0.0, 0.1667, 0.5339], ["Si", 0.1667, 0.5, 0.4922], ["Si", 0.3333, 0.8333, 0.4922], ["Si", 0.1667, 1.0, 0.4922], ["Si", 0.3333, 0.3333, 0.4922], ["Si", 0.5, 0.6667, 0.4922], ["Si", 0.5, 0.1667, 0.4922], ["Si", 0.6667, 0.5, 0.4922], ["Si", 0.8333, 0.8333, 0.4922], ["Si", 0.6667, 1.0, 0.4922], ["Si", 0.8333, 0.3333, 0.4922], ["Si", 0.0, 0.6667, 0.4922], ["Si", 0.0, 0.1667, 0.4922], ["C", 0.1667, 0.6667, 0.4783], ["C", 0.3333, 0.0, 0.4783], ["C", 0.1667, 0.1667, 0.4783], ["C", 0.3333, 0.5, 0.4783], ["C", 0.5, 0.8333, 0.4783], ["C", 0.5, 0.3333, 0.4783], ["C", 0.6667, 0.6667, 0.4783], ["C", 0.8333, 0.0, 0.4783], ["C", 0.6667, 0.1667, 0.4783], ["C", 0.8333, 0.5, 0.4783], ["C", 0.0, 0.8333, 0.4783], ["C", 0.0, 0.3333, 0.4783], ["Si", 0.1667, 0.6667, 0.4368], ["Si", 0.3333, 0.0, 0.4368], ["Si", 0.1667, 0.1667, 0.4368], ["Si", 0.3333, 0.5, 0.4368], ["Si", 0.5, 0.8333, 0.4368], ["Si", 0.5, 0.3333, 0.4368], ["Si", 0.6667, 0.6667, 0.4368], ["Si", 0.8333, 0.0, 0.4368], ["Si", 0.6667, 0.1667, 0.4368], ["Si", 0.8333, 0.5, 0.4368], ["Si", 0.0, 0.8333, 0.4368], ["Si", 0.0, 0.3333, 0.4368], ["C", 1.0, 0.5, 0.4231], ["C", 0.1667, 0.8333, 0.4231], ["C", 0.0, 0.0, 0.4231], ["C", 0.1667, 0.3333, 0.4231], ["C", 0.3333, 0.6667, 0.4231], ["C", 0.3333, 0.1667, 0.4231], ["C", 0.5, 0.5, 0.4231], ["C", 0.6667, 0.8333, 0.4231], ["C", 0.5, 1.0, 0.4231], ["C", 0.6667, 0.3333, 0.4231], ["C", 0.8333, 0.6667, 0.4231], ["C", 0.8333, 0.1667, 0.4231], ["Si", 1.0, 0.5, 0.3814], ["Si", 0.1667, 0.8333, 0.3814], ["Si", 0.0, 0.0, 0.3814], ["Si", 0.1667, 0.3333, 0.3814], ["Si", 0.3333, 0.6667, 0.3814], ["Si", 0.3333, 0.1667, 0.3814], ["Si", 0.5, 0.5, 0.3814], ["Si", 0.6667, 0.8333, 0.3814], ["Si", 0.5, 1.0, 0.3814], ["Si", 0.6667, 0.3333, 0.3814], ["Si", 0.8333, 0.6667, 0.3814], ["Si", 0.8333, 0.1667, 0.3814], ["C", 0.1667, 0.6667, 0.3675], ["C", 0.3333, 0.0, 0.3675], ["C", 0.1667, 0.1667, 0.3675], ["C", 0.3333, 0.5, 0.3675], ["C", 0.5, 0.8333, 0.3675], ["C", 0.5, 0.3333, 0.3675], ["C", 0.6667, 0.6667, 0.3675], ["C", 0.8333, 0.0, 0.3675], ["C", 0.6667, 0.1667, 0.3675], ["C", 0.8333, 0.5, 0.3675], ["C", 0.0, 0.8333, 0.3675], ["C", 0.0, 0.3333, 0.3675], ["H", 0.1667, 0.6667, 0.344], ["H", 0.3333, 0.0, 0.344], ["H", 0.1667, 0.1667, 0.344], ["H", 0.3333, 0.5, 0.344], ["H", 0.5, 0.8333, 0.344], ["H", 0.5, 0.3333, 0.344], ["H", 0.6667, 0.6667, 0.344], ["H", 0.8333, 0.0, 0.344], ["H", 0.6667, 0.1667, 0.344], ["H", 0.8333, 0.5, 0.344], ["H", 0.0, 0.8333, 0.344], ["H", 0.0, 0.3333, 0.344], ["Si", 0.9977, 0.5037, 0.0004], ["Si", 0.1608, 0.8341, 0.0003], ["Si", 0.9935, 0.9985, 0.9996], ["Si", 0.1628, 0.3339, 0.0047], ["Si", 0.3265, 0.6636, 0.002], ["Si", 0.3259, 0.1638, 0.9993], ["Si", 0.4875, 0.4926, 0.9969], ["Si", 0.6575, 0.8252, 0.9995], ["Si", 0.4991, 0.996, 0.9995], ["Si", 0.6659, 0.3218, 0.9944], ["Si", 0.8273, 0.662, 0.0012], ["Si", 0.8407, 0.1747, 0.9997], ["C", 0.1634, 0.6687, 0.014], ["C", 0.3315, 0.9994, 0.0128], ["C", 0.1609, 0.1632, 0.0154], ["C", 0.3323, 0.5002, 0.0154], ["C", 0.4963, 0.8295, 0.0141], ["C", 0.4988, 0.3307, 0.0098], ["C", 0.6582, 0.6601, 0.0123], ["C", 0.8261, 0.9972, 0.0117], ["C", 0.6663, 0.1637, 0.013], ["C", 0.8258, 0.4936, 0.0134], ["C", 0.9937, 0.8324, 0.0147], ["C", 0.9992, 0.3388, 0.0159], ["Si", 0.1657, 0.6669, 0.0556], ["Si", 0.3329, 0.0, 0.0549], ["Si", 0.1655, 0.1651, 0.0559], ["Si", 0.3343, 0.5004, 0.0561], ["Si", 0.5, 0.833, 0.0555], ["Si", 0.5007, 0.3334, 0.0538], ["Si", 0.6642, 0.6646, 0.0549], ["Si", 0.8315, 0.9992, 0.0548], ["Si", 0.667, 0.1668, 0.0547], ["Si", 0.8309, 0.4973, 0.0549], ["Si", 0.9992, 0.8337, 0.0556], ["Si", 0.9994, 0.3348, 0.0564], ["C", 0.1667, 0.5, 0.0691], ["C", 0.3333, 0.8333, 0.0691], ["C", 0.1667, 1.0, 0.0691], ["C", 0.3333, 0.3333, 0.0691], ["C", 0.5, 0.6667, 0.0691], ["C", 0.5, 0.1667, 0.0691], ["C", 0.6667, 0.5, 0.0691], ["C", 0.8333, 0.8333, 0.0691], ["C", 0.6667, 1.0, 0.0691], ["C", 0.8333, 0.3333, 0.0691], ["C", 0.0, 0.6667, 0.0691], ["C", 0.0, 0.1667, 0.0691], ["Si", 0.1667, 0.5, 0.1108], ["Si", 0.3333, 0.8333, 0.1108], ["Si", 0.1667, 1.0, 0.1108], ["Si", 0.3333, 0.3333, 0.1108], ["Si", 0.5, 0.6667, 0.1108], ["Si", 0.5, 0.1667, 0.1108], ["Si", 0.6667, 0.5, 0.1108], ["Si", 0.8333, 0.8333, 0.1108], ["Si", 0.6667, 1.0, 0.1108], ["Si", 0.8333, 0.3333, 0.1108], ["Si", 0.0, 0.6667, 0.1108], ["Si", 0.0, 0.1667, 0.1108], ["C", 0.1667, 0.6667, 0.1247], ["C", 0.3333, 0.0, 0.1247], ["C", 0.1667, 0.1667, 0.1247], ["C", 0.3333, 0.5, 0.1247], ["C", 0.5, 0.8333, 0.1247], ["C", 0.5, 0.3333, 0.1247], ["C", 0.6667, 0.6667, 0.1247], ["C", 0.8333, 0.0, 0.1247], ["C", 0.6667, 0.1667, 0.1247], ["C", 0.8333, 0.5, 0.1247], ["C", 0.0, 0.8333, 0.1247], ["C", 0.0, 0.3333, 0.1247], ["Si", 0.1667, 0.6667, 0.1662], ["Si", 0.3333, 0.0, 0.1662], ["Si", 0.1667, 0.1667, 0.1662], ["Si", 0.3333, 0.5, 0.1662], ["Si", 0.5, 0.8333, 0.1662], ["Si", 0.5, 0.3333, 0.1662], ["Si", 0.6667, 0.6667, 0.1662], ["Si", 0.8333, 0.0, 0.1662], ["Si", 0.6667, 0.1667, 0.1662], ["Si", 0.8333, 0.5, 0.1662], ["Si", 0.0, 0.8333, 0.1662], ["Si", 0.0, 0.3333, 0.1662], ["C", 1.0, 0.5, 0.18], ["C", 0.1667, 0.8333, 0.18], ["C", 0.0, 0.0, 0.18], ["C", 0.1667, 0.3333, 0.18], ["C", 0.3333, 0.6667, 0.18], ["C", 0.3333, 0.1667, 0.18], ["C", 0.5, 0.5, 0.18], ["C", 0.6667, 0.8333, 0.18], ["C", 0.5, 1.0, 0.18], ["C", 0.6667, 0.3333, 0.18], ["C", 0.8333, 0.6667, 0.18], ["C", 0.8333, 0.1667, 0.18], ["Si", 1.0, 0.5, 0.2216], ["Si", 0.1667, 0.8333, 0.2216], ["Si", 0.0, 0.0, 0.2216], ["Si", 0.1667, 0.3333, 0.2216], ["Si", 0.3333, 0.6667, 0.2216], ["Si", 0.3333, 0.1667, 0.2216], ["Si", 0.5, 0.5, 0.2216], ["Si", 0.6667, 0.8333, 0.2216], ["Si", 0.5, 1.0, 0.2216], ["Si", 0.6667, 0.3333, 0.2216], ["Si", 0.8333, 0.6667, 0.2216], ["Si", 0.8333, 0.1667, 0.2216], ["C", 0.1667, 0.6667, 0.2355], ["C", 0.3333, 0.0, 0.2355], ["C", 0.1667, 0.1667, 0.2355], ["C", 0.3333, 0.5, 0.2355], ["C", 0.5, 0.8333, 0.2355], ["C", 0.5, 0.3333, 0.2355], ["C", 0.6667, 0.6667, 0.2355], ["C", 0.8333, 0.0, 0.2355], ["C", 0.6667, 0.1667, 0.2355], ["C", 0.8333, 0.5, 0.2355], ["C", 0.0, 0.8333, 0.2355], ["C", 0.0, 0.3333, 0.2355], ["H", 0.1667, 0.6667, 0.259], ["H", 0.3333, 0.0, 0.259], ["H", 0.1667, 0.1667, 0.259], ["H", 0.3333, 0.5, 0.259], ["H", 0.5, 0.8333, 0.259], ["H", 0.5, 0.3333, 0.259], ["H", 0.6667, 0.6667, 0.259], ["H", 0.8333, 0.0, 0.259], ["H", 0.6667, 0.1667, 0.259], ["H", 0.8333, 0.5, 0.259], ["H", 0.0, 0.8333, 0.259], ["H", 0.0, 0.3333, 0.259], ["O", 0.1138, 0.6946, 0.8012], ["N", 0.8592, 0.9657, 0.8341], ["Al", 0.6121, 0.0874, 0.9357], ["Si", 0.7581, 0.049, 0.8409], ["N", 0.8227, 0.9793, 0.6933], ["O", 0.686, 0.6691, 0.6873], ["Si", 0.3145, 0.0396, 0.6606], ["N", 0.3793, 0.8789, 0.802], ["N", 0.7227, 0.7214, 0.7426], ["N", 0.6885, 0.2918, 0.9563], ["N", 0.8974, 0.2222, 0.9634], ["O", 0.4846, 0.0496, 0.7291], ["Al", 0.7372, 0.264, 0.7821], ["Si", 0.1647, 0.9048, 0.7176], ["O", 0.2243, 0.7728, 0.894], ["N", 0.6789, 0.8102, 0.7893], ["N", 0.5132, 0.5038, 0.6391], ["N", 0.7639, 0.031, 0.927], ["Si", 0.8518, 0.4644, 0.7264], ["N", 0.9717, 0.8116, 0.8687], ["Si", 0.9806, 0.6717, 0.9501], ["Si", 0.0256, 0.4463, 0.6776], ["N", 0.4886, 0.7505, 0.9159], ["O", 0.3912, 0.7433, 0.8606], ["Si", 0.4834, 0.319, 0.7853], ["N", 0.4418, 0.4825, 0.9563], ["Si", 0.3975, 0.8196, 0.8927], ["N", 0.6962, 0.327, 0.6414], ["N", 0.3514, 0.5928, 0.8096], ["N", 0.9963, 0.0079, 0.9608], ["Si", 0.6047, 0.206, 0.7168], ["N", 0.7106, 0.1709, 0.6928], ["Si", 0.4732, 0.1268, 0.8798], ["Si", 0.4853, 0.0462, 0.8177], ["Si", 0.4406, 0.8854, 0.7192], ["O", 0.5251, 0.2863, 0.7023], ["O", 0.3457, 0.6821, 0.6383], ["N", 0.9646, 0.972, 0.6411], ["N", 0.1708, 0.223, 0.7268], ["Si", 0.5925, 0.7576, 0.7542], ["O", 0.1035, 0.3449, 0.8307], ["N", 0.2762, 0.0641, 0.6969], ["Si", 0.048, 0.9116, 0.7825], ["O", 0.3287, 0.6606, 0.9659], ["N", 0.6704, 0.5578, 0.8835], ["N", 0.663, 0.8171, 0.6412], ["O", 0.9149, 0.3938, 0.8525], ["Si", 0.3047, 0.5612, 0.7724], ["Si", 0.9636, 0.5979, 0.7842], ["N", 0.3368, 0.3645, 0.6894], ["N", 0.9888, 0.52, 0.962], ["N", 0.3443, 0.2937, 0.8125], ["O", 0.8357, 0.6616, 0.9655], ["N", 0.1813, 0.8835, 0.6433], ["N", 0.8973, 0.4263, 0.7962], ["N", 0.9923, 0.5863, 0.7449], ["N", 0.9978, 0.8297, 0.7014], ["N", 0.1671, 0.9873, 0.9113], ["Si", 0.3605, 0.3532, 0.6536], ["O", 0.5046, 0.9841, 0.9644], ["N", 0.982, 0.0339, 0.7738], ["N", 0.3926, 0.0803, 0.8455], ["N", 0.3521, 0.193, 0.641], ["Si", 0.8325, 0.9826, 0.7965], ["N", 0.8848, 0.4796, 0.6902], ["O", 0.803, 0.14, 0.8709], ["O", 0.4982, 0.8398, 0.6913], ["Si", 0.8615, 0.1483, 0.7038], ["Si", 0.8276, 0.699, 0.8929], ["Si", 0.2754, 0.3081, 0.9489], ["Si", 0.2662, 0.1284, 0.8325], ["N", 0.2525, 0.8072, 0.7116], ["N", 0.2612, 0.6801, 0.7581], ["Si", 0.9443, 0.1185, 0.9415], ["Si", 0.8168, 0.2955, 0.8794], ["Si", 0.174, 0.345, 0.7015], ["N", 0.2961, 0.1619, 0.9616], ["N", 0.9022, 0.7236, 0.7873], ["N", 0.1325, 0.8345, 0.9625], ["N", 0.1657, 0.513, 0.7039], ["O", 0.8884, 0.347, 0.9117], ["N", 0.6483, 0.2773, 0.8797], ["N", 0.4973, 0.0182, 0.6443], ["N", 0.7254, 0.3182, 0.743], ["N", 0.122, 0.9746, 0.8163], ["O", 0.7818, 0.8026, 0.9114], ["Si", 0.2511, 0.3953, 0.8115], ["N", 0.4078, 0.2466, 0.893], ["Si", 0.6756, 0.8522, 0.9244], ["Si", 0.2397, 0.8055, 0.7788], ["N", 0.8268, 0.6482, 0.6421], ["Si", 0.4289, 0.777, 0.8255], ["Al", 0.4878, 0.8304, 0.6547], ["O", 0.6228, 0.7787, 0.9615], ["Si", 0.2144, 0.1541, 0.8955], ["N", 0.1777, 0.3751, 0.7757], ["Al", 0.0078, 0.8436, 0.661], ["Si", 0.8362, 0.491, 0.6547], ["Si", 0.0085, 0.9555, 0.8463], ["Si", 0.5808, 0.3877, 0.8877], ["N", 0.0059, 0.2765, 0.683], ["O", 0.9148, 0.1932, 0.7391], ["N", 0.9981, 0.502, 0.6429], ["N", 0.1485, 0.2313, 0.9202], ["Si", 0.3518, 0.2448, 0.7156], ["N", 0.956, 0.6821, 0.914], ["O", 0.4479, 0.5952, 0.7538], ["Si", 0.0985, 0.8179, 0.895], ["N", 0.4893, 0.0037, 0.9008], ["Si", 0.0657, 0.2067, 0.7557], ["Si", 0.6735, 0.1627, 0.6559], ["Si", 0.9529, 0.3435, 0.821], ["Al", 0.8189, 0.8092, 0.7096], ["Si", 0.1498, 0.996, 0.9483], ["N", 0.5804, 0.9633, 0.8331], ["O", 0.6181, 0.4957, 0.786], ["Si", 0.8237, 0.9826, 0.6558], ["O", 0.17, 0.3388, 0.9694], ["N", 0.8232, 0.1578, 0.8068], ["Si", 0.7297, 0.6721, 0.7782], ["N", 0.1717, 0.9048, 0.7583], ["N", 0.7915, 0.1145, 0.6397], ["N", 0.152, 0.1183, 0.8606], ["O", 0.2182, 0.3498, 0.6376], ["O", 0.4138, 0.2756, 0.752], ["Si", 0.8666, 0.3531, 0.9473], ["Si", 0.45, 0.6469, 0.9475], ["Si", 0.6604, 0.6522, 0.6535], ["N", 0.5521, 0.2021, 0.796], ["O", 0.5483, 0.8732, 0.7441], ["Si", 0.1628, 0.6385, 0.727]]}, "definitions": "The barrier for holes is the channel's valence edge less the insulator's, and that for electrons is the insulator's conduction edge less the channel's. By our own rule, the glass's valence edge passes over one filled level for every 20 anions, which in oxides usually puts it 0.2 to 0.7 eV under the highest, and with nitrogen can put it further. Its conduction edge passes over up to as many empty levels that are spread over fewer than ten atoms.", "run_times": ["r²SCAN and HSE06 on the channel's crystal (8 atoms): 8 s on 16 vCPUs (Intel Xeon).", "melt, quench and vibrations of the glass with PET-MAD, 6 runs (127 atoms): 2,326 to 2,972 s each on 4 vCPUs (AMD EPYC).", "r²SCAN relaxation of the glass in the DFT code, 6 runs (127 atoms): 97 to 188 s each on 16 vCPUs (AMD EPYC, Intel Xeon).", "levels of the glass in the DFT code, once with HSE06 and twice with dielectric-dependent PBE0, 6 runs (127 atoms): 137 to 743 s each on 16 vCPUs (AMD EPYC, Intel Xeon).", "melt and quench of the insulator on the channel with PET-MAD, 10 runs (299 atoms): 619 to 1,753 s each on 16 vCPUs (AMD EPYC, Intel Xeon).", "r²SCAN relaxation of the stack in the DFT code, 10 runs (395 atoms): 147 to 484 s each on 16 vCPUs (Intel Xeon)."]}